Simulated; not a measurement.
{"series": "Core levels of the products of the adsorption of ZnMe2 on the metals, nitrides and oxides that meet in selective deposition", "what_changes": "the surface", "about": "These values are gathered from the members' own records, and the series may have further members that aren't given here. A pair of members is compared in the methods that have both. The methods disagree on it if two put it in opposite orders, each by more than any stated margin, and it's otherwise too close to tell if one is within that margin. Signs are counted likewise. A percentage is null where the mean size is within the margin. Agreement between methods doesn't show that they're right.", "quantities": [{"quantity": "Zn 2p3/2 binding energy from the Fermi level, in eV", "methods_and_checks": ["Plane-wave PAW DFT in VASP 6.6.1, as the difference of total energies with and without a core hole, corrected on a surface for the hole's periodic images. Each functional takes the same structure, which r²SCAN+rVV10 in our DFT code relaxed, mostly from a learned potential's proposal. Each element's binding energies are tied to one measured line, so the functionals' agreement on their size shows little, and it's their changes between members that test them. The runs have a frozen core, and on our test molecules r²SCAN's 2p shifts of Al, Si, P and S were on average 6 to 7% larger than all-electron PySCF's, by up to 0.6 eV, and some metals' were off by as large a share or more. A small shift whose initial- and final-state parts nearly cancel can be off by a larger one. A member with unlike atoms of an element gives the sort that its note names. Unless the quantity names an element, that atom can be of another element from one member to the next, as the one that binds comes first. Outside metals each face has its own zero, its vacuum level, so a change of binding energy between faces includes that of their potentials, and spectra wouldn't show it as it stands. Members can differ in their site and coverage, and their own records have the known errors."], "members": [{"member": "bare Cu(111)", "note": "2p3/2 of Zn in CH3Zn, bonded to C, and to 3 Cu of the surface; its sort is unchecked against measurements", "r²SCAN": 1021.25, "RPBE": 1021.29, "PBEsol": 1021.27}, {"member": "bare Co(0001)", "note": "2p3/2 of Zn in CH3Zn, bonded to C, and to 3 Co of the surface; its sort is unchecked against measurements", "r²SCAN": 1021.18, "RPBE": 1021.12, "PBEsol": 1021.09}, {"member": "bare Ru(0001)", "note": "2p3/2 of Zn in CH3Zn, bonded to C, and to 3 Ru of the surface; its sort is unchecked against measurements", "r²SCAN": 1020.85, "RPBE": 1020.89, "PBEsol": 1020.86}, {"member": "Ru(0001), with a quarter layer of O in hcp hollows (2×2)", "note": "2p3/2 of Zn in CH3Zn, bonded to C, and to 3 Ru of the surface; its sort is unchecked against measurements", "r²SCAN": 1021.08, "RPBE": 1021.09, "PBEsol": 1021.05}, {"member": "bare Mo(110)", "note": "2p3/2 of Zn in CH3Zn, bonded to C, and to 3 Mo of the surface; its sort is unchecked against measurements", "r²SCAN": 1020.9, "RPBE": 1020.95, "PBEsol": 1020.95}], "agreement": {"margin": 0.1, "all methods": {"on_each_member's_sign": {"agree": 5, "disagree": 0}, "on_each_pair's_order": {"agree": 6, "disagree": 0, "too_close_to_tell": 4}}, "RPBE against r²SCAN": {"on_each_member's_sign": {"agree": 5, "disagree": 0}, "on_each_pair's_order": {"agree": 7, "disagree": 0, "too_close_to_tell": 3}, "mean_difference": 0.016, "mean_absolute_difference_as_percent_of_the_mean_size": 0.0, "mean_absolute_difference_in_changes_between_members_as_percent_of_their_mean_size": 23.1}, "PBEsol against r²SCAN": {"on_each_member's_sign": {"agree": 5, "disagree": 0}, "on_each_pair's_order": {"agree": 6, "disagree": 0, "too_close_to_tell": 4}, "mean_difference": -0.008, "mean_absolute_difference_as_percent_of_the_mean_size": 0.0, "mean_absolute_difference_in_changes_between_members_as_percent_of_their_mean_size": 30.6}}}, {"quantity": "shift from free ZnMe2's Zn bonded to 2 C, in eV", "methods_and_checks": ["Plane-wave PAW DFT in VASP 6.6.1, as the difference of total energies with and without a core hole, corrected on a surface for the hole's periodic images. Each functional takes the same structure, which r²SCAN+rVV10 in our DFT code relaxed, mostly from a learned potential's proposal. Each element's binding energies are tied to one measured line, so the functionals' agreement on their size shows little, and it's their changes between members that test them. The runs have a frozen core, and on our test molecules r²SCAN's 2p shifts of Al, Si, P and S were on average 6 to 7% larger than all-electron PySCF's, by up to 0.6 eV, and some metals' were off by as large a share or more. A small shift whose initial- and final-state parts nearly cancel can be off by a larger one. A member with unlike atoms of an element gives the sort that its note names. Unless the quantity names an element, that atom can be of another element from one member to the next, as the one that binds comes first. Outside metals each face has its own zero, its vacuum level, so a change of binding energy between faces includes that of their potentials, and spectra wouldn't show it as it stands. Members can differ in their site and coverage, and their own records have the known errors."], "members": [{"member": "bare Cu(111)", "note": "2p3/2 of Zn in CH3Zn, bonded to C, and to 3 Cu of the surface; counted from free ZnMe2's Zn bonded to 2 C; its sort is unchecked against measurements", "r²SCAN": -2.58, "RPBE": -2.66, "PBEsol": -2.47}, {"member": "bare Co(0001)", "note": "2p3/2 of Zn in CH3Zn, bonded to C, and to 3 Co of the surface; counted from free ZnMe2's Zn bonded to 2 C; its sort is unchecked against measurements", "r²SCAN": -2.49, "RPBE": -2.66, "PBEsol": -2.47}, {"member": "bare Ru(0001)", "note": "2p3/2 of Zn in CH3Zn, bonded to C, and to 3 Ru of the surface; counted from free ZnMe2's Zn bonded to 2 C; its sort is unchecked against measurements", "r²SCAN": -2.79, "RPBE": -2.81, "PBEsol": -2.62}, {"member": "Ru(0001), with a quarter layer of O in hcp hollows (2×2)", "note": "2p3/2 of Zn in CH3Zn, bonded to C, and to 3 Ru of the surface; counted from free ZnMe2's Zn bonded to 2 C; its sort is unchecked against measurements", "r²SCAN": -2.4, "RPBE": -2.45, "PBEsol": -2.3}, {"member": "bare Mo(110)", "note": "2p3/2 of Zn in CH3Zn, bonded to C, and to 3 Mo of the surface; counted from free ZnMe2's Zn bonded to 2 C; its sort is unchecked against measurements", "r²SCAN": -3.15, "RPBE": -3.17, "PBEsol": -2.97}, {"member": "Si(100)-(2×1), with one H on each dimer atom", "note": "2p3/2 of Zn in CH3Zn, bonded to C, and to Si of the surface; counted from free ZnMe2's Zn bonded to 2 C; its sort is unchecked against measurements", "r²SCAN": -1.37, "HSE06": -1.35, "PBEsol": -1.46}], "agreement": {"margin": 0.1, "all methods": {"on_each_member's_sign": {"agree": 6, "disagree": 0}, "on_each_pair's_order": {"agree": 13, "disagree": 0, "too_close_to_tell": 2}}, "PBEsol against r²SCAN": {"on_each_member's_sign": {"agree": 6, "disagree": 0}, "on_each_pair's_order": {"agree": 13, "disagree": 0, "too_close_to_tell": 2}, "mean_difference": 0.0817, "mean_absolute_difference_as_percent_of_the_mean_size": 4.5, "mean_absolute_difference_in_changes_between_members_as_percent_of_their_mean_size": 17.8}, "RPBE against r²SCAN": {"on_each_member's_sign": {"agree": 5, "disagree": 0}, "on_each_pair's_order": {"agree": 8, "disagree": 0, "too_close_to_tell": 2}, "mean_difference": -0.068, "mean_absolute_difference_as_percent_of_the_mean_size": 2.5, "mean_absolute_difference_in_changes_between_members_as_percent_of_their_mean_size": 20.0}}}, {"quantity": "C 1s binding energy from the Fermi level, in eV", "methods_and_checks": ["Plane-wave PAW DFT in VASP 6.6.1, as the difference of total energies with and without a core hole, corrected on a surface for the hole's periodic images. Each functional takes the same structure, which r²SCAN+rVV10 in our DFT code relaxed, mostly from a learned potential's proposal. Each element's binding energies are tied to one measured line, so the functionals' agreement on their size shows little, and it's their changes between members that test them. The runs have a frozen core, and on our test molecules r²SCAN's 2p shifts of Al, Si, P and S were on average 6 to 7% larger than all-electron PySCF's, by up to 0.6 eV, and some metals' were off by as large a share or more. A small shift whose initial- and final-state parts nearly cancel can be off by a larger one. A member with unlike atoms of an element gives the sort that its note names. Unless the quantity names an element, that atom can be of another element from one member to the next, as the one that binds comes first. Outside metals each face has its own zero, its vacuum level, so a change of binding energy between faces includes that of their potentials, and spectra wouldn't show it as it stands. Members can differ in their site and coverage, and their own records have the known errors."], "members": [{"member": "bare Cu(111)", "note": "1s of C in CH3, bonded to 3 H, and to 3 Cu of the surface; its sort is unchecked against measurements", "r²SCAN": 283.59, "RPBE": 283.7, "PBEsol": 283.74}, {"member": "bare Co(0001)", "note": "1s of C in CH3, bonded to 3 H, and to 3 Co of the surface; its sort is unchecked against measurements", "r²SCAN": 283.74, "RPBE": 283.86, "PBEsol": 283.91}, {"member": "bare Ru(0001)", "note": "1s of C in CH3, bonded to 3 H, and to 3 Ru of the surface; its sort is unchecked against measurements", "r²SCAN": 284.08, "RPBE": 284.17, "PBEsol": 284.21}, {"member": "Ru(0001), with a quarter layer of O in hcp hollows (2×2)", "note": "1s of C in CH3, bonded to 3 H, and to Ru of the surface; its sort is unchecked against measurements", "r²SCAN": 282.32, "RPBE": 282.44, "PBEsol": 282.47}, {"member": "bare Mo(110)", "note": "1s of C in CH3, bonded to 3 H, and to 3 Mo of the surface; its sort is unchecked against measurements", "r²SCAN": 284.18, "RPBE": 284.24, "PBEsol": 284.29}], "agreement": {"margin": 0.1, "all methods": {"on_each_member's_sign": {"agree": 5, "disagree": 0}, "on_each_pair's_order": {"agree": 9, "disagree": 0, "too_close_to_tell": 1}}, "RPBE against r²SCAN": {"on_each_member's_sign": {"agree": 5, "disagree": 0}, "on_each_pair's_order": {"agree": 9, "disagree": 0, "too_close_to_tell": 1}, "mean_difference": 0.1, "mean_absolute_difference_as_percent_of_the_mean_size": 0.0, "mean_absolute_difference_in_changes_between_members_as_percent_of_their_mean_size": 3.6}, "PBEsol against r²SCAN": {"on_each_member's_sign": {"agree": 5, "disagree": 0}, "on_each_pair's_order": {"agree": 9, "disagree": 0, "too_close_to_tell": 1}, "mean_difference": 0.142, "mean_absolute_difference_as_percent_of_the_mean_size": 0.1, "mean_absolute_difference_in_changes_between_members_as_percent_of_their_mean_size": 3.3}}}, {"quantity": "shift from free ZnMe2's C bonded to 3 H and Zn, in eV", "methods_and_checks": ["Plane-wave PAW DFT in VASP 6.6.1, as the difference of total energies with and without a core hole, corrected on a surface for the hole's periodic images. Each functional takes the same structure, which r²SCAN+rVV10 in our DFT code relaxed, mostly from a learned potential's proposal. Each element's binding energies are tied to one measured line, so the functionals' agreement on their size shows little, and it's their changes between members that test them. The runs have a frozen core, and on our test molecules r²SCAN's 2p shifts of Al, Si, P and S were on average 6 to 7% larger than all-electron PySCF's, by up to 0.6 eV, and some metals' were off by as large a share or more. A small shift whose initial- and final-state parts nearly cancel can be off by a larger one. A member with unlike atoms of an element gives the sort that its note names. Unless the quantity names an element, that atom can be of another element from one member to the next, as the one that binds comes first. Outside metals each face has its own zero, its vacuum level, so a change of binding energy between faces includes that of their potentials, and spectra wouldn't show it as it stands. Members can differ in their site and coverage, and their own records have the known errors."], "members": [{"member": "bare Cu(111)", "note": "1s of C in CH3, bonded to 3 H, and to 3 Cu of the surface; counted from free ZnMe2's C bonded to 3 H and Zn; its sort is unchecked against measurements", "r²SCAN": -1.12, "RPBE": -1.23, "PBEsol": -1.02}, {"member": "bare Co(0001)", "note": "1s of C in CH3, bonded to 3 H, and to 3 Co of the surface; counted from free ZnMe2's C bonded to 3 H and Zn; its sort is unchecked against measurements", "r²SCAN": -0.81, "RPBE": -0.9, "PBEsol": -0.68}, {"member": "bare Ru(0001)", "note": "1s of C in CH3, bonded to 3 H, and to 3 Ru of the surface; counted from free ZnMe2's C bonded to 3 H and Zn; its sort is unchecked against measurements", "r²SCAN": -0.43, "RPBE": -0.52, "PBEsol": -0.3}, {"member": "Ru(0001), with a quarter layer of O in hcp hollows (2×2)", "note": "1s of C in CH3, bonded to 3 H, and to Ru of the surface; counted from free ZnMe2's C bonded to 3 H and Zn; its sort is unchecked against measurements", "r²SCAN": -2.03, "RPBE": -2.09, "PBEsol": -1.92}, {"member": "bare Mo(110)", "note": "1s of C in CH3, bonded to 3 H, and to 3 Mo of the surface; counted from free ZnMe2's C bonded to 3 H and Zn; its sort is unchecked against measurements", "r²SCAN": -0.75, "RPBE": -0.86, "PBEsol": -0.66}, {"member": "Si(100)-(2×1), with one H on each dimer atom", "note": "1s of C in CH3, bonded to 3 H, and to Si of the surface; counted from free ZnMe2's C bonded to 3 H and Zn; its sort is unchecked against measurements", "r²SCAN": -0.55, "HSE06": -0.53, "PBEsol": -0.71}], "agreement": {"margin": 0.1, "all methods": {"on_each_member's_sign": {"agree": 6, "disagree": 0}, "on_each_pair's_order": {"agree": 12, "disagree": 0, "too_close_to_tell": 3}}, "PBEsol against r²SCAN": {"on_each_member's_sign": {"agree": 6, "disagree": 0}, "on_each_pair's_order": {"agree": 12, "disagree": 0, "too_close_to_tell": 3}, "mean_difference": 0.0667, "mean_absolute_difference_as_percent_of_the_mean_size": 12.7, "mean_absolute_difference_in_changes_between_members_as_percent_of_their_mean_size": 16.2}, "RPBE against r²SCAN": {"on_each_member's_sign": {"agree": 5, "disagree": 0}, "on_each_pair's_order": {"agree": 9, "disagree": 0, "too_close_to_tell": 1}, "mean_difference": -0.092, "mean_absolute_difference_as_percent_of_the_mean_size": 8.9, "mean_absolute_difference_in_changes_between_members_as_percent_of_their_mean_size": 3.4}}}, {"quantity": "shift from the substrate's own line, of a surface atom that the species has changed, in eV", "methods_and_checks": ["Plane-wave PAW DFT in VASP 6.6.1, as the difference of total energies with and without a core hole, corrected on a surface for the hole's periodic images. Each functional takes the same structure, which r²SCAN+rVV10 in our DFT code relaxed, mostly from a learned potential's proposal. Each element's binding energies are tied to one measured line, so the functionals' agreement on their size shows little, and it's their changes between members that test them. The runs have a frozen core, and on our test molecules r²SCAN's 2p shifts of Al, Si, P and S were on average 6 to 7% larger than all-electron PySCF's, by up to 0.6 eV, and some metals' were off by as large a share or more. A small shift whose initial- and final-state parts nearly cancel can be off by a larger one. A member with unlike atoms of an element gives the sort that its note names. Unless the quantity names an element, that atom can be of another element from one member to the next, as the one that binds comes first. Outside metals each face has its own zero, its vacuum level, so a change of binding energy between faces includes that of their potentials, and spectra wouldn't show it as it stands. Members can differ in their site and coverage, and their own records have the known errors."], "members": [{"member": "bare Cu(111)", "note": "2p3/2 of surface Cu bonded to 9 Cu, and to C of the species; its sort is unchecked against measurements", "r²SCAN": -0.18, "RPBE": -0.17, "PBEsol": -0.16}, {"member": "bare Co(0001)", "note": "2p3/2 of surface Co bonded to 9 Co, and to C of the species; its own record has a doubt; its sort is unchecked against measurements", "r²SCAN": -0.06, "RPBE": -0.12, "PBEsol": -0.14}, {"member": "bare Ru(0001)", "note": "3d5/2 of surface Ru bonded to 9 Ru, and to C of the species; its sort is unchecked against measurements", "r²SCAN": -0.22, "RPBE": -0.21, "PBEsol": -0.19}, {"member": "Ru(0001), with a quarter layer of O in hcp hollows (2×2)", "note": "3d5/2 of surface Ru bonded to 9 Ru, and to C of the species; its sort is unchecked against measurements", "r²SCAN": -0.38, "RPBE": -0.36, "PBEsol": -0.35}, {"member": "bare Mo(110)", "note": "3d5/2 of surface Mo bonded to 10 Mo, and to C of the species; its sort is unchecked against measurements", "r²SCAN": -0.13, "RPBE": -0.16, "PBEsol": -0.15}, {"member": "Si(100)-(2×1), with one H on each dimer atom", "note": "2p3/2 of surface Si bonded to H and 2 Si, and to C of the species; its sort is unchecked against measurements", "r²SCAN": 0.52, "HSE06": 0.5, "PBEsol": 0.41}], "agreement": {"margin": 0.1, "all methods": {"on_each_member's_sign": {"agree": 5, "disagree": 0, "too_close_to_tell": 1}, "on_each_pair's_order": {"agree": 9, "disagree": 0, "too_close_to_tell": 6}}, "PBEsol against r²SCAN": {"on_each_member's_sign": {"agree": 5, "disagree": 0, "too_close_to_tell": 1}, "on_each_pair's_order": {"agree": 9, "disagree": 0, "too_close_to_tell": 6}, "mean_difference": -0.0217, "mean_absolute_difference_as_percent_of_the_mean_size": 19.5, "mean_absolute_difference_in_changes_between_members_as_percent_of_their_mean_size": 21.3}, "RPBE against r²SCAN": {"on_each_member's_sign": {"agree": 4, "disagree": 0, "too_close_to_tell": 1}, "on_each_pair's_order": {"agree": 4, "disagree": 0, "too_close_to_tell": 6}, "mean_difference": -0.01, "mean_absolute_difference_as_percent_of_the_mean_size": 13.4, "mean_absolute_difference_in_changes_between_members_as_percent_of_their_mean_size": 27.4}}}]}